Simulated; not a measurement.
{"formula": "Nb4GaC2", "space_group": "R-3m", "property": "optical response and colour of a metal", "method": {"name": "r²SCAN", "program": "dft", "known_error": "In our tests on 21 metals, its reflectance near 633 nm missed the measured one by 4 percentage points in the median, but by 19 to 28 in copper, TiN and AuAl₂, and in an earlier test by 38 in VN."}, "notes": ["The spectrum is that of independent particles, without local fields or spin–orbit coupling. The free electrons' damping isn't calculated, but taken as 0.1 eV. The transitions between bands are smeared by 0.1 eV, and their lifetimes, which would smooth peaks and dips, are left out.", "A reflectance is a flat surface's at normal incidence, and the colour is that of its mirror reflection in daylight. They and ε are means over polarisations. The film is free-standing and has that mean ε, and the sunlight is AM1.5G. The sphere is far smaller than the wavelength, and a value for a range is a mean over photon energy.", "The lowest plasmon is taken as the first energy at which ε₁ rises through zero with an ε₂ under 2, or under 5 if that zero is sharp. The strongest peak of energy loss can lie far higher. Over 8 eV ε₁ often grazes zero, so the plasmon can be many eV wide, and another zero could have counted. Its energy hasn't been tested against measurement."], "values": {"unscreened_plasma_energy_of_free_electrons_eV": 4.42, "polarisation_of_plasmon_and_onset": "none, as they are those of the mean ε", "lowest_plasmon_eV": 18.87, "interband_onset_eV": null, "reflectance_percent": {"450 nm": 51, "550 nm": 58, "633 nm": 53, "650 nm": 53}, "permittivity_at_633_nm": {"ε1": 9.4, "ε2": 26}, "interband_ε2": {"0.5 eV": 32, "0.75 eV": 32, "1 eV": 29, "1.25 eV": 23, "1.5 eV": 23, "2 eV": 26, "3 eV": 15, "5 eV": 12}, "colour_CIELAB": {"L*": 80, "a*": -5, "b*": 6, "C*": 7}, "sunlight_absorbed_by_an_opaque_piece_percent": 44, "daylight_through_a_10_nm_film_percent": 17, "width_of_hyperbolic_range_eV": 0.0, "absorption_of_a_small_sphere_in_water_um2_per_um3": {"400 to 700 nm": 12, "700 to 1350 nm": 5.0}, "mean_interband_ε2_from_800_to_2500_nm": 28}, "structure": {"cell": {"a": 3.139, "c": 35.344}, "sites": [["Nb", "6c", 0, 0, 0.1311], ["Nb", "6c", 0, 0, 0.2715], ["Ga", "3a", 0, 0, 0], ["C", "6c", 0, 0, 0.4301]], "relaxed_in": "r²SCAN", "starting_structure": "a calculated one from the Alexandria database"}, "ground_state": {"method": "r²SCAN", "program": "dft", "energy_above_hull_meV_per_atom": 71, "magnetic_order": "none"}, "notes_on_the_results": {"notes": ["The free electrons' plasma energy is 4.42 eV (4.4 across c and 4.5 along c). The mean ε₁ first rises through zero at 1.01 eV, but with an ε₂ of 30 that is too damped to count as a plasmon. The lowest zero that is sharp, or has little loss, is the plasmon at 18.87 eV.", "Up to 8 eV, the mean ε₂ of the transitions between bands has a local peak of 28 at 2.1 eV. It is already over 1 at 0.3 eV, the lowest energy that is looked at, so no onset is given. A clear window, in which it stays under 1 just above the plasmon, is looked for only where the plasmon lies under 5 eV.", "At 633 nm, by axis, ε is 7.5 + 30i across c and 13 + 18i along c. Depending on the polarisation, it reflects 57% across c and 46% along c, a contrast of 10 points by the unrounded values.", "The absorption of a small sphere of it in water has no strong, clear peak between 0.5 and 5 eV, but rises to 42 μm² per μm³ by 5 eV. The sphere's plasmon needs ε₁ near −3.5 and a small ε₂.", "From 3.48 eV to 5.15 eV, ε₁ is negative for one polarisation and positive for another, and that is the widest of several such stretches. But to count as hyperbolic it has to be larger in size than ε₂ in both, and no such range is 0.05 eV wide. Within that stretch it comes nearest at 3.76 eV, where ε is −1.8 + 15i across c and 2.1 + 13i along c."]}, "run_times": {"this_property": ["r²SCAN single point with independent-particle optics (7 atoms, 675 k-points, 52 empty bands, k·p interpolation between the k-points): 3.2 min on 4 vCPUs (AMD EPYC)."]}}